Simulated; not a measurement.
{"material": "amorphous Al₄₂Mg₂₄Hf₂₂Y₁₂ oxide", "family": "amorphous high-κ oxides", "design": {"base": "Al", "second": "Y", "second_percent": 12, "third": "Mg", "third_percent": 24, "fourth": "Hf", "fourth_percent": 22, "nitrogen": 0}, "nominal_atomic_percent": {"Al": 16.87, "Hf": 8.84, "Mg": 9.64, "O": 59.84, "Y": 4.82}, "method": "One cell of this glass, which learned potentials quenched from the melt and DFT then relaxed. One cell's values scatter about the glass's. Springs kept the hot anions from pairing. So fast a quench leaves more disorder than a real glass has, and the composition may really crystallise or unmix. VASP then calculated the cells in r²SCAN+rVV10 at one k-point, without spin. A learned potential proposes how the ions follow a strain or a field, and directions in which it slides are pinned. That can leave one cell's modulus a fifth too high. The moduli are Voigt's averages, an upper bound. Neighbours are counted within 1.32 times the cation's usual distance to its three nearest anions, and their means are over the cations. The mean bond length averages each kind of bond's median. The formation energy is from the elements' crystals and molecules, with no correction. The electrons' responses are plain r²SCAN's. The spectrum is of independent electrons on a finer mesh, with the empty bands raised by HSE06's shift. Tauc's line is fitted where α is 30,000 to 200,000 per cm, and no gap is given where it ends well below the cells' lowest transitions. The index is at 633 nm, from ε∞ in a finite field, with that spectrum's dispersion.", "check_against_measurements": {"summary": "Against measurements on dense films and bulk glasses of oxides and oxynitrides, this method's mean error, and its root-mean-square error in a change, were: density 1% low and 5% (45 cases); Young's modulus 18% low and 21% (29 cases); index 1% high and 3% (34 cases); dielectric constant κ 3% low and 37% (76 cases); Tauc gap 13% low and 23% (31 cases, and 1 with no value). Over amorphous materials of all sorts, they were 1% high and 2% for 50 bond lengths, and 1% high and 13% for 53 coordination numbers. No formation energy or thermal conductivity was compared.", "properties": {"density": {"bar": "met", "least_change_taken_as_resolved": "12%"}, "Young's modulus": {"bar": "missed, with an error in a change of 21% (23% among films), against a bar of 11% and 64% for predicting no change", "least_change_taken_as_resolved": "26%"}, "refractive index": {"bar": "missed, with an error in a change of 4.1% among films, against a bar of 3.5% and 19% for predicting no change", "least_change_taken_as_resolved": "7%"}, "dielectric constant κ": {"bar": "missed, with an error in a change of 37% (45% among films), against a bar of 15% and 90% for predicting no change", "least_change_taken_as_resolved": "57%"}, "Tauc gap": {"bar": "missed, with an error in a change of 23%, against a bar of 9% and 39% for predicting no change", "least_change_taken_as_resolved": "26%"}, "mean bond length": {"bar": "missed, with an error in a change of 2.7% among films, against a bar of 2% and 22% for predicting no change", "least_change_taken_as_resolved": "4%"}, "mean coordination number": {"bar": "missed, with an error in a change of 13% (15% among films), against a bar of 10% and 69% for predicting no change", "least_change_taken_as_resolved": "17%"}}}, "atoms_in_the_cell": {"Al": 17, "Hf": 9, "Mg": 10, "O": 61, "Y": 5}, "density_g_per_cm3": 5.243, "youngs_modulus_gpa": 147.424, "mean_coordination": 5.317, "mean_bond_length_angstrom": 2.015, "formation_energy_ev_per_atom": -3.36, "static_dielectric_constant": 14.35, "refractive_index": 1.842, "tauc_gap_ev": 5.585, "bulk_modulus_gpa": 112.23, "shear_modulus_gpa": 57.54, "electronic_dielectric_constant": 3.319, "hse06_gap_between_levels_at_gamma_ev": 5.153, "failures": [], "structure_from_the_learned_potential": {"cubic_cell_side_angstrom": 10.571, "positions_angstrom": {"Al": [[7.229, 6.122, 9.747], [1.788, 10.199, 3.519], [8.325, 5.684, 3.561], [9.946, 7.189, 8.563], [4.982, 9.871, 3.286], [2.88, 0.246, 6.478], [3.283, 3.714, 0.376], [8.444, 3.726, 0.959], [7.671, 9.246, 1.882], [4.896, 8.045, 6.162], [4.447, 5.591, 8.636], [8.04, 9.123, 9.296], [6.974, 0.967, 3.918], [5.375, 7.195, 3.04], [1.718, 1.949, 9.011], [1.343, 4.25, 4.505], [0.078, 10.287, 7.857]], "Hf": [[7.419, 5.68, 6.606], [4.08, 2.377, 3.635], [6.666, 1.248, 0.735], [10.19, 8.462, 2.908], [0.441, 6.852, 5.681], [4.134, 3.05, 6.722], [10.258, 0.863, 5.285], [0.314, 5.304, 1.153], [2.842, 8.317, 8.487]], "Mg": [[2.643, 6.894, 0.579], [1.381, 5.117, 8.674], [10.081, 3.44, 6.901], [7.103, 2.994, 5.775], [2.641, 7.414, 3.388], [5.238, 8.2, 0.19], [0.328, 9.491, 0.063], [9.72, 2.141, 9.376], [3.785, 5.647, 5.553], [6.871, 3.375, 8.798]], "O": [[1.17, 8.471, 4.235], [5.876, 8.72, 2.241], [7.832, 1.837, 9.807], [9.273, 8.852, 1.119], [7.636, 0.422, 2.355], [4.03, 6.696, 2.013], [1.303, 10.091, 1.645], [0.985, 7.011, 1.897], [10.112, 1.386, 7.27], [0.265, 2.665, 4.591], [2.044, 6.032, 4.649], [4.206, 9.541, 6.868], [4.469, 7.435, 4.55], [8.28, 8.716, 3.521], [7.042, 3.0, 1.678], [1.724, 8.272, 10.078], [8.181, 3.852, 7.371], [3.018, 1.559, 7.844], [9.949, 9.57, 6.271], [0.439, 4.848, 5.983], [9.716, 6.716, 4.046], [1.094, 7.06, 7.701], [10.39, 0.04, 3.435], [4.024, 3.577, 1.988], [6.634, 6.034, 3.14], [1.088, 4.161, 2.69], [1.677, 0.267, 5.215], [10.369, 5.938, 9.789], [1.786, 9.835, 7.606], [10.006, 3.049, 0.66], [7.636, 4.526, 10.239], [3.959, 6.932, 9.681], [4.686, 4.32, 10.038], [5.03, 1.374, 10.275], [2.408, 2.218, 0.062], [6.076, 10.123, 4.608], [3.347, 9.384, 3.071], [6.239, 5.601, 8.36], [4.117, 9.531, 9.746], [6.999, 9.682, 0.095], [8.192, 1.122, 5.168], [8.958, 5.068, 2.014], [3.966, 6.924, 7.163], [9.827, 9.083, 8.923], [2.482, 1.343, 2.921], [5.831, 2.291, 7.479], [2.085, 4.996, 0.122], [0.544, 0.663, 9.492], [5.456, 4.555, 6.086], [6.046, 2.433, 4.179], [9.208, 6.748, 6.882], [8.021, 4.704, 4.964], [6.572, 7.518, 6.172], [0.648, 3.292, 8.582], [3.968, 1.371, 5.501], [8.181, 7.38, 9.137], [3.098, 3.729, 4.909], [5.009, 0.797, 2.333], [7.225, 9.809, 7.903], [6.391, 6.737, 0.508], [3.213, 4.522, 7.822]], "Y": [[5.39, 0.302, 8.381], [3.289, 0.302, 0.864], [5.754, 4.838, 1.403], [7.866, 9.237, 5.78], [0.514, 2.015, 2.318]]}}, "structure_relaxed_by_dft": {"cubic_cell_side_angstrom": 10.57, "positions_angstrom": {"Al": [[7.232, 6.122, 9.744], [1.789, 10.196, 3.528], [8.328, 5.687, 3.558], [9.943, 7.192, 8.555], [4.99, 9.878, 3.286], [2.891, 0.248, 6.482], [3.292, 3.699, 0.371], [8.438, 3.725, 0.959], [7.667, 9.248, 1.879], [4.9, 8.045, 6.154], [4.454, 5.579, 8.639], [8.04, 9.119, 9.3], [6.983, 0.978, 3.927], [5.377, 7.199, 3.039], [1.716, 1.947, 9.011], [1.35, 4.272, 4.523], [0.083, 10.277, 7.865]], "Hf": [[7.409, 5.67, 6.593], [4.076, 2.364, 3.625], [6.654, 1.248, 0.744], [10.207, 8.477, 2.878], [0.433, 6.881, 5.674], [4.14, 3.05, 6.714], [10.268, 0.861, 5.297], [0.309, 5.288, 1.135], [2.842, 8.303, 8.465]], "Mg": [[2.623, 6.883, 0.57], [1.375, 5.108, 8.643], [10.084, 3.439, 6.873], [7.103, 2.988, 5.777], [2.639, 7.417, 3.377], [5.202, 8.181, 0.201], [0.329, 9.476, 0.058], [9.71, 2.141, 9.359], [3.779, 5.648, 5.558], [6.878, 3.372, 8.794]], "O": [[1.167, 8.473, 4.237], [5.877, 8.726, 2.245], [7.821, 1.836, 9.809], [9.266, 8.863, 1.101], [7.625, 0.426, 2.365], [4.027, 6.72, 1.999], [1.293, 9.986, 1.68], [0.974, 6.998, 1.892], [10.101, 1.371, 7.285], [0.279, 2.684, 4.649], [2.045, 6.043, 4.643], [4.206, 9.535, 6.863], [4.469, 7.426, 4.547], [8.291, 8.717, 3.506], [7.037, 3.003, 1.683], [1.735, 8.277, 10.073], [8.184, 3.852, 7.37], [3.019, 1.565, 7.841], [9.968, 9.558, 6.272], [0.46, 4.874, 6.01], [9.709, 6.724, 4.052], [1.098, 7.08, 7.701], [10.387, 0.069, 3.439], [4.016, 3.59, 1.993], [6.634, 6.037, 3.144], [1.067, 4.166, 2.711], [1.685, 0.262, 5.22], [10.371, 5.933, 9.775], [1.795, 9.847, 7.614], [10.007, 3.056, 0.657], [7.639, 4.526, 10.235], [3.94, 6.916, 9.673], [4.688, 4.313, 10.033], [5.006, 1.367, 10.289], [2.399, 2.21, 0.068], [6.086, 10.131, 4.608], [3.356, 9.39, 3.105], [6.243, 5.604, 8.356], [4.12, 9.519, 9.741], [7.005, 9.698, 0.099], [8.204, 1.142, 5.173], [8.954, 5.073, 2.008], [3.974, 6.925, 7.162], [9.827, 9.08, 8.92], [2.466, 1.332, 2.911], [5.839, 2.293, 7.475], [2.083, 4.974, 0.122], [0.546, 0.659, 9.504], [5.47, 4.56, 6.087], [6.038, 2.435, 4.181], [9.207, 6.758, 6.877], [8.03, 4.694, 4.955], [6.574, 7.516, 6.164], [0.651, 3.285, 8.567], [3.968, 1.37, 5.495], [8.186, 7.378, 9.137], [3.109, 3.737, 4.905], [4.994, 0.802, 2.33], [7.222, 9.797, 7.903], [6.383, 6.744, 0.5], [3.219, 4.525, 7.81]], "Y": [[5.393, 0.307, 8.393], [3.254, 0.276, 0.858], [5.755, 4.843, 1.408], [7.873, 9.227, 5.777], [0.503, 2.04, 2.34]]}}, "run_times": ["melt and quench on the learned potential PET-MAD-S 1.6, 6 runs (100 to 102 atoms): 4,485 to 7,613 s each on 4 vCPUs (AMD EPYC).", "r²SCAN+rVV10 relaxation in VASP, 6 runs (100 to 102 atoms): 205 to 399 s each on 16 vCPUs (AMD EPYC, Intel Xeon).", "r²SCAN response to a field in VASP, 4 runs (100 to 102 atoms): 962 to 1,558 s each on 16 vCPUs (AMD EPYC).", "r²SCAN+rVV10 force constants in VASP, 4 runs (100 to 102 atoms): 460 to 736 s each on 16 vCPUs (AMD EPYC, Intel Xeon).", "r²SCAN+rVV10 elastic constants in VASP, 6 runs (100 to 102 atoms): 675 to 1,078 s each on 16 vCPUs (AMD EPYC, Intel Xeon).", "HSE06 levels in VASP, 4 runs (100 to 102 atoms): 120 to 237 s each on 16 vCPUs (AMD EPYC, Intel Xeon).", "r²SCAN optical spectrum in VASP, 4 runs (100 to 102 atoms): 388 to 917 s each on 16 vCPUs (AMD EPYC, Intel Xeon)."]}